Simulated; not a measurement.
{"formula": "MgRh4Ir", "space_group": "C2/m", "property": "orbital make-up of the electronic states", "method": {"name": "r²SCAN, with Löwdin's projections of the states", "program": "our DFT code", "known_error": "In our tests on 61 crystals, our DFT code and VASP agreed within 0.05 eV on a centre and 1 point on a share nine times in ten, but another choice of orbitals often changes a share by 10 to 60% of itself, and typically moves a centre by 0.1 eV, or by 0.3 for an early metal's d and 0.7 for a metal's p."}, "notes": ["Our DFT code projects the states on free atoms' orbitals, made orthogonal by Löwdin's method, and our own script averages over energy, so counts and shares are approximate.", "A shell's centre is the mean energy of the middle 80% of its filled states, over all its element's atoms, and its marks are the means around their 10% and 90% points. Its count includes its share of the bonds, so a formally empty shell has one too.", "Energies are from the Fermi level, and states are counted down to −12 eV. A shell may have gaps between its marks, so its centre is a mean and needn't be a level. Weight in a distant band can pull a mark far out, and the centre too.", "Densities of states are of both spins, and are converged to about 5%, except beside narrow peaks and in dips. Those at the Fermi level are averaged over about 0.1 eV, so beside a steep edge they take in its tail.", "The rest of the states lies in shells that aren't named, such as most elements' outer s, or in no orbital, as between the atoms. Most metals' empty p shells aren't projected on, so their neighbours' counts and shares take in part of that weight.", "These states are calculated without spin–orbit coupling, which would split Ir 5d."], "values": {"filled_shells": {"Rh 4d": {"electrons_per_atom": 8.3, "centre_eV": -2.79, "lower_mark_eV": -5.2, "upper_mark_eV": -0.6}, "Ir 5d": {"electrons_per_atom": 7.8, "centre_eV": -3.53, "lower_mark_eV": -5.8, "upper_mark_eV": -0.7}}, "states_at_the_fermi_level_per_eV_per_atom": 1.33, "mean_states_per_eV_per_atom_in_ranges_from_the_fermi_level": {"−1.5 to 0 eV": 1.22, "−0.3 to 0 eV": 1.29, "0 to 0.3 eV": 1.17, "0 to 1.5 eV": 0.79}, "shares_at_the_fermi_level_percent": {"Rh 4d": 80, "Ir 5d": 13, "the rest": 7}, "states_at_the_fermi_level_per_eV_per_atom_of_its_element": {"Rh 4d": 1.59, "Ir 5d": 1.05}}, "structure": {"cell": {"a": 8.98, "b": 2.717, "c": 7.693, "beta": 115.23}, "sites": [["Mg", "2a", 0, 0, 0], ["Rh", "4i", 0.3317, 0, 0.1717], ["Rh", "4i", 0.3366, 0, 0.6643], ["Ir", "2c", 0, 0, 0.5]], "relaxed_in": "r²SCAN", "starting_structure": "a calculated one from the Alexandria database"}, "ground_state": {"method": "r²SCAN", "program": "our DFT code", "energy_above_hull_meV_per_atom": 99, "magnetic_order": "none"}, "notes_on_the_results": {"notes": ["Within 1.5 eV of the Fermi level the density of states, per eV and atom and averaged over about 0.1 eV, is highest (1.41) at −1.10 eV. Within 1.5 eV of the Fermi level it is lowest (0.31) at the upper end of that range."]}, "run_times": {"this_property": ["Our DFT code, r²SCAN single point with density of states (6 atoms, 14×14×14 k-mesh, 26×26×26 k-mesh for the density of states): 3.7 min on 16 vCPUs (Intel Xeon)."]}}